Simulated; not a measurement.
{"formula": "Ba4Pd3", "space_group": "R-3m", "property": "relaxed structure and formation energy", "method": {"name": "r²SCAN", "program": "dft", "known_error": "On alloys and other crystals with few anions or none in our tests, it missed measured formation enthalpies by 0.05 eV per atom and volumes by 1.5% on average. Its competing phases and elements may have used any of our builds. Put on one zero, their energies agreed within 0.13 meV per atom in nine of ten, but about one magnetic run in fifty ended in another state."}, "notes": ["A learned potential took the relaxation's first steps, and DFT finished it. No distortion of lower symmetry was looked for, except any that an order of spins or orbitals brings, so the crystal may be unstable against one.", "The hull is built from a list of measured and predicted phases of these elements, in the same method. Most of those were relaxed by a learned potential and then loosely by DFT, which in a few left the potential's cell as it was.", "In our tests the cohesive energies of 22 transition metals missed by 0.4 eV per atom on average, and a compound carries its elements' errors in proportion.", "The states at the Fermi level are averaged over about 0.1 eV.", "A label such as Ba1 counts that element's sites, in the structure's order.", "The formation energy is relative to bcc Ba and fcc Pd (ferromagnetic in r²SCAN, unlike the real metal; the moments lower that metal by about 10 meV per Pd atom)."], "structure": {"cell": {"a": 5.454, "c": 27.083}, "sites": [["Ba", "6c", 0, 0, 0.1228], ["Ba", "6c", 0, 0, 0.3727], ["Pd", "3a", 0, 0, 0], ["Pd", "6c", 0, 0, 0.2477]], "relaxed_in": "r²SCAN", "before_relaxation": {"source": "a calculated one from the Alexandria database", "space_group": "R-3m", "cell": {"a": 5.534, "c": 27.303}, "sites": [["Ba", "6c", 0, 0, 0.1228], ["Ba", "6c", 0, 0, 0.3727], ["Pd", "3a", 0, 0, 0], ["Pd", "6c", 0, 0, 0.2477]]}}, "values": {"formation_energy_eV_per_atom": -0.489, "energy_above_hull_meV_per_atom": 41, "cohesive_energy_eV_per_atom": 3.41, "band_gap_eV": 0.0, "states_at_fermi_level_per_eV_per_atom": 0.41, "unenhanced_sommerfeld_coefficient_mJ_per_K2_per_mol_of_atoms": 0.96, "density_g_per_cm3": 6.2, "volume_Å3_per_atom": 33.23, "magnetic_order": "none", "dimensions_of_bonding": 3, "is_polar": false, "nearest_neighbours_Å": {"Ba–Pd": 3.31}, "neighbours": {"Ba1": "5 Pd (3 at 3.31, 1 at 3.33 and 1 at 3.38 Å) and 6 Ba (3 at 3.88 and 3 at 3.95 Å)", "Ba2": "7 Pd (3 at 3.32, 1 at 3.38 and 3 at 3.39 Å) and 6 Ba (3 at 3.80 and 3 at 3.88 Å)", "Pd1": "8 Ba (6 at 3.32 and 2 at 3.33 Å) [cube]", "Pd2": "8 Ba (3 at 3.31, 2 at 3.38 and 3 at 3.39 Å) [cube]"}, "shortest_distances_of_other_pairs_Å": {"Pd–Pd": 3.91}, "lowest_mixture_of_other_formulas": [{"formula": "BaPd", "space_group": "P6_3/mmc", "share_of_atoms": 0.571, "formation_energy_eV_per_atom": -0.589, "structure_is_from": "the Materials Project"}, {"formula": "Ba2Pd", "space_group": "R3m", "share_of_atoms": 0.429, "formation_energy_eV_per_atom": -0.452, "structure_is_from": "OQMD"}], "energy_above_that_mixture_meV_per_atom": 41}, "notes_on_the_results": {"notes": ["Another structure of this formula, one from OQMD in space group I-43d, lies 22 meV per atom below the crystal. That structure has a formation energy of −0.511 eV per atom and 33.9 Å³ per atom, and is listed with 14 atoms in its primitive cell. On its own mesh of k-points, that structure's gap is zero in r²SCAN.", "No lower state came from starting with parallel spins."]}, "run_times": {"relaxation_and_ground_state": ["The learned potential PET-MAD, first guess at the structure, which DFT may not use (7 atoms): 19 s on 4 vCPUs (AMD EPYC).", "r²SCAN single point, 5 runs (7 atoms): from 12 s (196 k-points, light settings) to 24 s (500 k-points) on 4 vCPUs (Intel Xeon), summing to 90 s.", "r²SCAN relaxation (7 atoms, 196 k-points, 4 steps): 17 s on 4 vCPUs (Intel Xeon).", "r²SCAN single point with band energies (7 atoms, 196 k-points, bands at 98 k-points): 33 s on 4 vCPUs (Intel Xeon).", "Together these used 11 vCPU-minutes."]}}